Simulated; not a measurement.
{"formula": "Zr4GaSi", "space_group": "I422", "property": "relaxed structure and formation energy", "method": {"name": "r²SCAN", "program": "dft", "known_error": "On alloys and other crystals with few anions or none in our tests, it missed measured formation enthalpies by 0.05 eV per atom and volumes by 1.5% on average. Its competing phases and elements may have used any of our builds. Put on one zero, their energies agreed within 0.13 meV per atom in nine of ten, but about one magnetic run in fifty ended in another state."}, "notes": ["A learned potential took the relaxation's first steps, and DFT finished it. No distortion of lower symmetry was looked for, except any that an order of spins or orbitals brings, so the crystal may be unstable against one.", "The hull is built from a list of measured and predicted phases of these elements, in the same method. Most of those were relaxed by a learned potential and then loosely by DFT, which in a few left the potential's cell as it was.", "In our tests the cohesive energies of 22 transition metals missed by 0.4 eV per atom on average, and a compound carries its elements' errors in proportion.", "The states at the Fermi level are averaged over about 0.1 eV.", "The formation energy is relative to ω-Zr (lower in r²SCAN than its usual form), α-Ga and diamond Si."], "values": {"formation_energy_eV_per_atom": -0.677, "energy_above_hull_meV_per_atom": 2, "cohesive_energy_eV_per_atom": 5.72, "band_gap_eV": 0.0, "states_at_fermi_level_per_eV_per_atom": 0.73, "unenhanced_sommerfeld_coefficient_mJ_per_K2_per_mol_of_atoms": 1.71, "density_g_per_cm3": 6.44, "volume_Å3_per_atom": 19.89, "magnetic_order": "none", "dimensions_of_bonding": 3, "is_polar": false, "nearest_neighbours_Å": {"Ga–Si": 2.69, "Zr–Ga": 2.85}, "neighbours": {"Zr": "2 Ga at 2.85 Å, 2 Si at 2.85 Å and 11 Zr at 2.93 to 3.56 Å", "Ga": "2 Si at 2.69 Å and 8 Zr at 2.85 Å", "Si": "2 Ga at 2.69 Å and 8 Zr at 2.85 Å"}, "lowest_mixture_of_other_formulas": [{"formula": "Zr2Ga", "space_group": "I4/mcm", "share_of_atoms": 0.5, "formation_energy_eV_per_atom": -0.53, "structure_is_from": "the Materials Project"}, {"formula": "Zr2Si", "space_group": "I4/mcm", "share_of_atoms": 0.5, "formation_energy_eV_per_atom": -0.827, "structure_is_from": "the Materials Project"}], "energy_above_that_mixture_meV_per_atom": 2}, "structure": {"cell": {"a": 6.666, "c": 5.371}, "sites": [["Zr", "8j", 0.1556, 0.6556, 0.25], ["Ga", "2a", 0, 0, 0], ["Si", "2b", 0, 0, 0.5]], "relaxed_in": "r²SCAN", "before_relaxation": {"source": "a calculated one, made by putting other elements into a structure from the Materials Project or the Crystallography Open Database and relaxing it with the learned potential PET-OMat", "space_group": "I422", "cell": {"a": 6.679, "c": 5.36}, "sites": [["Zr", "8j", 0.155, 0.655, 0.25], ["Ga", "2a", 0, 0, 0], ["Si", "2b", 0, 0, 0.5]]}}, "notes_on_the_results": {"notes": ["Another structure of this formula, one from Alexandria in space group P4/mcc, lies 1 meV per atom below the crystal, which counts as a tie, and has nearly the same volume.", "No lower state came from starting with parallel or opposed spins."]}, "run_times": {"relaxation_and_ground_state": ["The learned potential PET-MAD, first guess at the structure, which DFT may not use (6 atoms): 11 s on 4 vCPUs (Intel Xeon).", "r²SCAN single point, 11 runs: from 6 s (6 atoms, 256 k-points, light settings) to 22 s (12 atoms, 128 k-points, spin-polarised, light settings) on 4 vCPUs (AMD EPYC), summing to 2.4 min.", "r²SCAN relaxation (6 atoms, 7×7×7 k-mesh, 5 steps): 13 s on 4 vCPUs (AMD EPYC).", "r²SCAN single point with band energies (6 atoms, 360 k-points, bands at 163 k-points): 15 s on 4 vCPUs (AMD EPYC).", "Together these used 12 vCPU-minutes."]}}